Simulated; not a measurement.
{"material": "Al0.83Sc0.17N with Y on 4.17% of the cation sites, stress-free", "series": ["Wurtzites with 2 Y on cation sites, in a cell of 48 formula units, stress-free: the host changes", "Al0.83Sc0.17N with 2 X on cation sites, in a cell of 48 formula units, stress-free: the element X changes", "Al0.83Sc0.17N with n Y on cation sites, in a cell of 48 formula units, stress-free: the number n changes"], "method": "Plane-wave PAW DFT in our DFT code, with static nuclei, in a neutral periodic cell of 48 formula units, Al38Sc8Y2N48. Structures were searched with the learned potential PET-MAD, which also proposed the steps, and relaxed on r²SCAN+rVV10's forces at the k-point (¼, ¼, ¼). Values in r²SCAN, PBEsol and LDA are each relaxed again in that functional, on its own lattice, and HSE06's are single points on the r²SCAN+rVV10 structures. Energies, gaps and charges are taken on four k-points that include Γ, after a search for lower electronic states, which also tries spin in the main method, and in the others if the gap is narrow. A gap is between the last filled and the first empty level there, a defect's included. The smooth cutoff is centred at 570 eV, or 510 eV in HSE06. The cell's size and c/a are free, and it keeps its hexagonal or cubic shape. The cations are in one fixed quasi-random arrangement. Coordinations are Hoppe's effective ones, with their weighted bond lengths. The layered structure is the wurtzite's own cell, relaxed with each column's mean buckling held at zero, so it needn't be a minimum. Rock salt and zinc blende have a quasi-random arrangement of their own. Two cells' levels are lined up by the mean electrostatic potential at their N atoms. There is no vibrational, surface or interface energy.", "known_errors": ["The checks against measurements give mean differences, for r²SCAN+rVV10 unless another method is named. Our marks were set beforehand. A value's is in brackets, and changes between compositions or stresses have to be within 50% of their size, with 80% going the right way.", "The lattice constant a, against AlScN and GaScN films: 0.8% off on 13 values (mark 1%); the changes are 31% off; 9 of 9 go the right way. This met our marks.", "The ratio c/a, against AlScN, AlBN, GaScN and ZnMgO films: 0.9% off on 20 values (mark 1.5%); the changes are 33% off; 12 of 12 go the right way. This met our marks.", "The HSE06 gap, against AlScN, AlBN, AlYN and ZnMgO films: 12% off on 13 values (mark 10%); the changes are 39% off; 7 of 8 go the right way. This missed our marks.", "The dopant's share past which rock salt is lower than wurtzite, against where it first appears in films: 33% off on 4 values (mark 25%). This missed our marks. It's 49% against 35 to 40% in AlScN, 37% against 58% in ZnMgO, and 19% against 30% in AlCrN.", "Other dopants weren't checked, nor the effects of vacancies or strain.", "VASP's r²SCAN+rVV10 differs by 1% on 7 energies (of 339 meV per formula unit on average).", "In undoped crystals, on 33 energies (of 350 meV per formula unit on average), the differences from the RPA are 3% for r²SCAN+rVV10, 5% for r²SCAN, 9% for PBEsol, 6% for LDA and 4% for HSE06.", "A doped cell's stress-free phases are searched twice, the second time harder. So a lower form may remain.", "Another quasi-random arrangement of the dopants changed 36 energies between phases by 5% on average, and 27 meV per formula unit at most."], "energy_over_the_wurtzite_phase_meV_per_formula_unit": {"layered hexagonal (held flat)": {"r²SCAN+rVV10": 160.3, "r²SCAN": 170.6, "PBEsol": 119.1, "LDA": 113.7, "HSE06": 155.6, "methods_agree_on_the_sign": "yes"}, "rock salt": {"r²SCAN+rVV10": 244.7, "r²SCAN": 288.4, "PBEsol": 153.8, "LDA": 138.3, "HSE06": 242.9, "methods_agree_on_the_sign": "yes"}, "zinc blende": {"r²SCAN+rVV10": 83.5, "r²SCAN": 83.1, "PBEsol": 78.0, "LDA": 80.1, "HSE06": 87.5, "methods_agree_on_the_sign": "yes"}}, "lowest_of_these": {"r²SCAN+rVV10": "wurtzite", "r²SCAN": "wurtzite", "PBEsol": "wurtzite", "LDA": "wurtzite", "HSE06": "wurtzite"}, "changes": {"from": "AlN with Sc on 16.7% of the cation sites, stress-free", "the layered hexagonal (held flat) phase's energy over the wurtzite phase's, in meV per formula unit": {"r²SCAN+rVV10": 17.6, "r²SCAN": 17.3, "PBEsol": 13.8, "LDA": 15.7, "HSE06": 15.0, "methods_agree_on_the_sign": "yes"}, "the rock salt phase's energy over the wurtzite phase's, in meV per formula unit": {"r²SCAN+rVV10": 38.3, "r²SCAN": 38.3, "PBEsol": 35.4, "LDA": 38.7, "HSE06": 38.6, "methods_agree_on_the_sign": "yes"}, "the zinc blende phase's energy over the wurtzite phase's, in meV per formula unit": {"r²SCAN+rVV10": 7.4, "r²SCAN": 7.3, "PBEsol": 7.3, "LDA": 7.5, "HSE06": 7.2, "methods_agree_on_the_sign": "yes"}, "the wurtzite phase's gap, in eV": {"r²SCAN+rVV10": -0.18, "r²SCAN": -0.18, "PBEsol": -0.14, "LDA": -0.14, "HSE06": -0.21, "methods_agree_on_the_sign": "yes"}, "the wurtzite phase's last filled and first empty levels, in eV": {"HSE06": [0.03, -0.18]}}, "phases": {"wurtzite": {"search": "PET-MAD relaxed 51 starts, of which 51 kept this phase, and r²SCAN+rVV10 refined 2.", "r²SCAN+rVV10": {"a_A": 3.208, "c_A": 5.033, "c_over_a": 1.569, "mean_u": 0.3877, "least_and_most_buckling_of_a_column_A": [0.28, 0.65], "volume_per_cation_site_A3": 22.43, "by_element": {"Al": {"coordination": 4.0, "bond_A": 1.903, "bader_charge_e": 2.49}, "Y": {"coordination": 4.0, "bond_A": 2.187, "bader_charge_e": 1.96}, "Sc": {"coordination": 3.9, "bond_A": 2.067, "bader_charge_e": 1.88}, "N": {"coordination": 3.8, "bond_A": 1.924, "bader_charge_e": -2.37}}}, "r²SCAN": {"a_A": 3.212, "c_A": 5.043}, "PBEsol": {"a_A": 3.215, "c_A": 5.028}, "LDA": {"a_A": 3.19, "c_A": 4.984}, "gap_eV": {"r²SCAN+rVV10": 4.08, "r²SCAN": 4.1, "PBEsol": 3.6, "LDA": 3.59, "HSE06": 4.95}}, "layered hexagonal (held flat)": {"r²SCAN+rVV10": {"a_A": 3.387, "c_A": 4.274, "c_over_a": 1.262, "mean_u": 0.5, "least_and_most_buckling_of_a_column_A": [0.0, 0.0], "volume_per_cation_site_A3": 21.23, "by_element": {"Al": {"coordination": 4.5, "bond_A": 1.968, "bader_charge_e": 2.51}, "Y": {"coordination": 4.9, "bond_A": 2.186, "bader_charge_e": 1.95}, "Sc": {"coordination": 4.9, "bond_A": 2.095, "bader_charge_e": 1.88}, "N": {"coordination": 4.5, "bond_A": 1.991, "bader_charge_e": -2.38}}}, "r²SCAN": {"a_A": 3.391, "c_A": 4.281}, "PBEsol": {"a_A": 3.395, "c_A": 4.266}, "LDA": {"a_A": 3.369, "c_A": 4.226}, "gap_eV": {"r²SCAN+rVV10": 2.48, "r²SCAN": 2.5, "PBEsol": 2.05, "LDA": 2.0, "HSE06": 3.36}, "last_filled_and_first_empty_levels'_shifts_from_the_wurtzite_phase_eV": {"HSE06": [1.33, -0.27]}}, "rock salt": {"search": "PET-MAD relaxed 51 starts, of which 51 kept this phase, and r²SCAN+rVV10 refined 2.", "r²SCAN+rVV10": {"a_A": 4.175, "volume_per_cation_site_A3": 18.19, "by_element": {"Al": {"coordination": 5.9, "bond_A": 2.059, "bader_charge_e": 2.53}, "Sc": {"coordination": 5.9, "bond_A": 2.147, "bader_charge_e": 1.89}, "Y": {"coordination": 5.9, "bond_A": 2.209, "bader_charge_e": 1.96}, "N": {"coordination": 5.8, "bond_A": 2.075, "bader_charge_e": -2.4}}}, "r²SCAN": {"a_A": 4.18}, "PBEsol": {"a_A": 4.178}, "LDA": {"a_A": 4.143}, "gap_eV": {"r²SCAN+rVV10": 2.14, "r²SCAN": 2.17, "PBEsol": 1.66, "LDA": 1.58, "HSE06": 3.0}, "last_filled_and_first_empty_levels'_shifts_from_the_wurtzite_phase_eV": {"HSE06": [1.22, -0.73]}}, "zinc blende": {"search": "PET-MAD relaxed 51 starts, of which 51 kept this phase, and r²SCAN+rVV10 refined 2.", "r²SCAN+rVV10": {"a_A": 4.485, "volume_per_cation_site_A3": 22.55, "by_element": {"Al": {"coordination": 4.0, "bond_A": 1.907, "bader_charge_e": 2.48}, "Sc": {"coordination": 4.0, "bond_A": 2.065, "bader_charge_e": 1.86}, "Y": {"coordination": 4.0, "bond_A": 2.185, "bader_charge_e": 1.95}, "N": {"coordination": 3.8, "bond_A": 1.929, "bader_charge_e": -2.36}}}, "r²SCAN": {"a_A": 4.491}, "PBEsol": {"a_A": 4.49}, "LDA": {"a_A": 4.454}, "gap_eV": {"r²SCAN+rVV10": 3.22, "r²SCAN": 3.25, "PBEsol": 2.72, "LDA": 2.72, "HSE06": 3.98}, "last_filled_and_first_empty_levels'_shifts_from_the_wurtzite_phase_eV": {"HSE06": [0.02, -0.95]}}}, "r²SCAN+rVV10_structure_of_the_wurtzite_phase": {"cell_A": [[9.625, 0.0, 0.0], [0.0, 11.114, 0.0], [0.0, 0.0, 10.065]], "fractional_positions": {"Al": "0.0023 0.0007 0.0007; 0.1659 0.2469 0.9995; 0.0018 0.1617 0.2501; 0.1646 0.4031 0.2503; 0.9969 0.9987 0.5003; 0.1609 0.2489 0.5012; 0.0003 0.1587 0.7500; 0.1677 0.4113 0.7536; 0.0053 0.4965 0.0005; 0.1689 0.7568 0.9947; 0.1656 0.9259 0.2476; 0.0020 0.5006 0.5090; 0.1609 0.7562 0.5100; 0.0024 0.6712 0.7533; 0.1647 0.9224 0.7540; 0.3308 0.0019 0.0026; 0.5003 0.2508 0.0031; 0.3334 0.1716 0.2485; 0.5016 0.4080 0.2505; 0.5043 0.2461 0.4979; 0.3319 0.1631 0.7515; 0.3307 0.4939 0.0096; 0.4971 0.7530 0.9972; 0.5023 0.9250 0.2510; 0.5067 0.7555 0.5054; 0.4971 0.9200 0.7504; 0.8338 0.2472 0.0043; 0.6654 0.1631 0.2537; 0.6709 0.9981 0.5028; 0.8343 0.2409 0.4998; 0.6665 0.1583 0.7465; 0.6623 0.5013 0.0055; 0.8351 0.7541 0.9925; 0.8322 0.9256 0.2524; 0.6670 0.5038 0.5015; 0.8333 0.7509 0.5113; 0.6664 0.6755 0.7527; 0.8389 0.9167 0.7480", "Y": "0.0020 0.6727 0.2459; 0.8327 0.4126 0.7443", "Sc": "0.3318 0.0021 0.4915; 0.4962 0.4095 0.7489; 0.3359 0.6727 0.2415; 0.3307 0.4954 0.4850; 0.3332 0.6660 0.7448; 0.6679 0.0001 0.9933; 0.8331 0.4088 0.2465; 0.6639 0.6760 0.2447", "N": "0.9995 0.0017 0.1907; 0.1652 0.2426 0.1888; 0.0004 0.1622 0.4400; 0.1472 0.4076 0.4375; 0.0024 0.9983 0.6896; 0.1635 0.2460 0.6934; 0.9993 0.1663 0.9409; 0.1684 0.4118 0.9432; 0.0137 0.4854 0.1845; 0.1774 0.7734 0.1780; 0.9987 0.6666 0.4660; 0.1513 0.9125 0.4357; 0.0218 0.5101 0.6965; 0.1567 0.7625 0.6985; 0.0024 0.6656 0.9483; 0.1670 0.9226 0.9425; 0.3345 0.0072 0.1986; 0.5027 0.2453 0.1925; 0.3314 0.1832 0.4368; 0.5174 0.4083 0.4405; 0.3302 0.0001 0.6983; 0.5004 0.2308 0.6854; 0.3344 0.1675 0.9433; 0.4971 0.4168 0.9562; 0.3313 0.4832 0.2037; 0.4989 0.7706 0.1821; 0.3328 0.6828 0.4566; 0.5140 0.9145 0.4396; 0.3221 0.4892 0.6882; 0.5105 0.7613 0.6928; 0.3326 0.6613 0.9585; 0.4854 0.9138 0.9380; 0.6662 0.0038 0.1997; 0.8330 0.2311 0.1919; 0.6679 0.1622 0.4425; 0.8342 0.4145 0.4669; 0.6677 0.9945 0.6971; 0.8340 0.2224 0.6845; 0.6663 0.1805 0.9350; 0.8324 0.4168 0.9687; 0.6537 0.4978 0.1915; 0.8253 0.7733 0.1768; 0.6697 0.6694 0.4519; 0.8340 0.9152 0.4453; 0.6521 0.5193 0.6877; 0.8349 0.7512 0.7004; 0.6657 0.6686 0.9451; 0.8486 0.9147 0.9339"}}, "run_times": ["one phase's search with PET-MAD, and its r²SCAN+rVV10 relaxations in our DFT code (96 atoms): 180 s on 4 vCPUs (AMD EPYC).", "one phase's search with PET-MAD, and its r²SCAN+rVV10 relaxations in our DFT code, 5 runs (96 atoms): 153 to 232 s each on 8 vCPUs (AMD EPYC).", "one route's r²SCAN+rVV10 relaxations and elastic bands in our DFT code, with starts and steps from PET-MAD (96 atoms): 728 s on 8 vCPUs (AMD EPYC).", "r²SCAN+rVV10 single points in our DFT code, with a search for lower electronic states and Bader charges (96 atoms): 368 s on 16 vCPUs (AMD EPYC).", "the phases, bands and saddle relaxed again in r²SCAN, in our DFT code, with steps from PET-MAD (96 atoms): 436 s on 8 vCPUs (AMD EPYC).", "r²SCAN single points in our DFT code, with a search for lower electronic states (96 atoms): 182 s on 16 vCPUs (AMD EPYC).", "the phases, bands and saddle relaxed again in PBEsol, in our DFT code, with steps from PET-MAD (96 atoms): 470 s on 8 vCPUs (AMD EPYC).", "PBEsol single points in our DFT code, with a search for lower electronic states (96 atoms): 53 s on 16 vCPUs (AMD EPYC).", "the phases, bands and saddle relaxed again in LDA, in our DFT code, with steps from PET-MAD (96 atoms): 376 s on 8 vCPUs (AMD EPYC).", "LDA single points in our DFT code, with a search for lower electronic states (96 atoms): 56 s on 16 vCPUs (AMD EPYC).", "HSE06 single points in our DFT code, with a search for lower electronic states (96 atoms): 52 s on one H200."]}